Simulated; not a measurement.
{"formula": "Cu4AgBi", "space_group": "F-43m", "property": "electric field gradients and quadrupole couplings", "method": {"name": "r²SCAN", "program": "dft", "known_error": "In our tests on 74 crystals, 83 quadrupole couplings of various elements lay typically 10% from the measured ones, and within 25% four times in five, though small ones can be far off."}, "notes": ["The gradients are for atoms at rest. Vzz is the tensor's principal value of largest size. A coupling is the size of eQVzz/h, for the isotope's tabulated quadrupole moment Q (Stone, IAEA, INDC(NDS)-0833, 2021).", "Spin–orbit coupling is left out, which can move the gradients at and beside Bi. In our tests it moved some heavy elements' by next to nothing, and Bi's in Bi₂Se₃ by over half."], "values": {"sites": {"Cu": {"Vzz_1e21_V_per_m2": -5.29, "asymmetry": 0.0, "Vzz_axis": "along ⟨111⟩", "isotope": "63Cu", "quadrupole_coupling_size_MHz": 28.1, "highest_NQR_line_MHz": 14.1}, "Ag": {"Vzz_1e21_V_per_m2": 0.0}, "Bi": {"Vzz_1e21_V_per_m2": 0.0}}}, "structure": {"cell": {"a": 7.12}, "sites": [["Cu", "16e", 0.6259, 0.6259, 0.6259], ["Ag", "4a", 0, 0, 0], ["Bi", "4c", 0.25, 0.25, 0.25]], "relaxed_in": "r²SCAN", "starting_structure": "a calculated one from the Alexandria database"}, "ground_state": {"method": "r²SCAN", "program": "dft", "energy_above_hull_meV_per_atom": 131, "magnetic_order": "none"}, "notes_on_the_results": {"notes": ["Among the atoms of Cu, Vzz lies along 4 different directions.", "By Löwdin's projections, Cu's d orbitals hold 9.81 electrons, and dxy + dx²−y² − (dxz + dyz)/2 − dz² is +0.02, with z along the axis of Vzz. These counts move charge from anions to cations, so they compare only between sites with like neighbours, and to about 0.03 electron. A positive imbalance makes Vzz more positive, but uneven p orbitals, which aren't counted, often outweigh it."]}, "run_times": {"this_property": ["r²SCAN single point with electric field gradients, 2 runs (6 atoms): 11 s (13×13×13 k-mesh) and 17 s (16×16×16 k-mesh) on 4 vCPUs (AMD EPYC).", "r²SCAN single point (6 atoms, 1,024 k-points): 16 s on 4 vCPUs (Intel Xeon).", "Together these used 2.9 vCPU-minutes."]}}